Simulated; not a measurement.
{"formula": "Ca3SnI8", "space_group": "R-3m", "property": "orbital make-up of the electronic states", "method": {"name": "r²SCAN+rVV10, with Löwdin's projections of the states", "program": "our DFT code", "known_error": "In our tests on 61 crystals, our DFT code and VASP agreed within 0.05 eV on a centre and 1 point on a share nine times in ten, but another choice of orbitals often changes a share by 10 to 60% of itself, and typically moves a centre by 0.1 eV, or by 0.3 for an early metal's d and 0.7 for a metal's p."}, "notes": ["Our DFT code projects the states on free atoms' orbitals, made orthogonal by Löwdin's method, and our own script averages over energy, so counts and shares are approximate.", "A shell's centre is the mean energy of the middle 80% of its filled states, over all its element's atoms, and its marks are the means around their 10% and 90% points. Its count includes its share of the bonds, so a formally empty shell has one too.", "Energies are from the valence-band top, and states are counted down to −17 eV. A shell may have gaps between its marks, so its centre is a mean and needn't be a level. Weight in a distant band can pull a mark far out, and the centre too.", "The shares of the highest filled and the lowest empty state are means over any states that are degenerate with them. Those within 0.3 eV can differ, since a flatter band nearby can outweigh that state.", "The rest of the states lies in shells that aren't named, such as most elements' outer s, or in no orbital, as between the atoms. Most metals' empty p shells aren't projected on, so their neighbours' counts and shares take in part of that weight.", "The empty d shell of Ca is projected on for the shares, and not for the counts.", "The d shell of Ca is wide enough to take in part of the neighbours' states, so its weight in the filled states can be too high.", "These states are calculated without spin–orbit coupling, which would split I 5p and Sn 5p.", "The remaining notes are on the crystal's structure and ground state.", "The gap of a halide in r²SCAN+rVV10 is typically 25 to 35% too narrow, by our tests."], "structure": {"cell": {"a": 8.972, "c": 20.99}, "sites": [["Ca", "9d", 0.5, 0, 0.5], ["Sn", "3b", 0, 0, 0.5], ["I", "6c", 0, 0, 0.2508], ["I", "18h", 0.1644, 0.8356, 0.0817]], "relaxed_in": "r²SCAN+rVV10", "starting_structure": "a calculated one from the Alexandria database"}, "values": {"filled_shells": {"Sn 5s": {"electrons_per_atom": 2.0, "centre_eV": -5.26, "lower_mark_eV": -7.5, "upper_mark_eV": -0.2}, "Sn 5p": {"electrons_per_atom": 1.7, "centre_eV": null, "lower_mark_eV": null, "upper_mark_eV": -2.0}, "I 5p": {"electrons_per_atom": 5.6, "centre_eV": -1.98, "lower_mark_eV": -3.1, "upper_mark_eV": -1.1}}, "shares_within_0.3_eV_of_the_valence_band_top_percent": {"I 5p": 70, "Sn 5s": 24, "Ca 3d": 4, "the rest": 1}, "shares_within_0.3_eV_of_the_conduction_band_bottom_percent": {"Sn 5p": 66, "I 5p": 19, "Ca 3d": 1, "the rest": 14}, "shares_of_the_highest_filled_state_percent": {"I 5p": 72, "Sn 5s": 24, "Ca 3d": 3, "the rest": 1}, "shares_of_the_lowest_empty_state_percent": {"Sn 5p": 68, "I 5p": 16, "the rest": 15}}, "ground_state": {"method": "r²SCAN+rVV10", "program": "our DFT code", "energy_above_hull_meV_per_atom": 2, "magnetic_order": "none"}, "notes_on_the_results": {"notes": ["Part of Sn 5p lies far down, among the s bands, which pull its lower mark down to −11.3 eV, and can pull its centre too, which comes out at −3.65 eV, so neither is given as a value.", "The remaining notes are on the crystal's structure and ground state.", "The crystal's relaxation began in space group C2/m with 12 atoms in the primitive cell, and ended within 0.03 Å of the higher symmetry of space group R-3m."]}, "run_times": {"this_property": ["Our DFT code, r²SCAN+rVV10 single point with density of states, 2 runs (12 atoms, 4×4×4 k-mesh, 8×8×8 k-mesh for the density of states): 34 to 41 s each on 16 vCPUs (AMD EPYC).", "Of these, the runs added for the analysis of the shells (methods run: r²SCAN+rVV10) used 11 vCPU-minutes.", "Of these, the runs added for the analysis of the band edges (methods run: r²SCAN+rVV10) used 9.1 vCPU-minutes.", "A calculation may also rest on runs that weren't added for it."]}}